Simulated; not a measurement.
{"formula": "NaMgScBr6", "space_group": "P-31c", "property": "relaxed structure and formation energy", "method": {"name": "r²SCAN+rVV10", "program": "dft"}, "notes": ["A learned potential took the relaxation's first steps, and DFT finished it. No distortion of lower symmetry was looked for, except any that an order of spins or orbitals brings, so the crystal may be unstable against one.", "The hull is built from a list of measured and predicted phases of these elements, in the same method. Most of those were relaxed by a learned potential and then loosely by DFT, which in a few left the potential's cell as it was.", "In our tests the cohesive energies of 22 transition metals missed by 0.4 eV per atom on average, and a compound carries its elements' errors in proportion.", "The formation energy is relative to bcc Na, hcp Mg, hcp Sc (ferromagnetic in r²SCAN+rVV10, unlike the real metal; the moments lower that metal by about 40 meV per Sc atom) and solid Br₂.", "Our list of phases has no other structure of this formula, so none was compared.", "The gap of a halide in r²SCAN+rVV10 is typically 25 to 35% too narrow, by our tests."], "values": {"formation_energy_eV_per_atom": -1.829, "energy_above_hull_meV_per_atom": 9, "cohesive_energy_eV_per_atom": 3.61, "band_gap_eV": 3.55, "gap_is_direct": false, "least_direct_gap_eV": 3.58, "density_g_per_cm3": 3.74, "volume_Å3_per_atom": 28.19, "magnetic_order": "none", "dimensions_of_bonding": 3, "is_polar": false, "nearest_neighbours_Å": {"Sc–Br": 2.65, "Mg–Br": 2.66, "Na–Br": 2.94}, "neighbours": {"Na": "6 Br at 2.94 Å [NaBr₆ octahedron]", "Mg": "6 Br at 2.66 Å [MgBr₆ octahedron, angles 85 to 94°]", "Sc": "6 Br at 2.65 Å [ScBr₆ octahedron, angles 86 to 94°]", "Br": "1 Sc at 2.65 Å, 1 Mg at 2.66 Å and 1 Na at 2.94 Å"}, "shortest_distances_of_other_pairs_Å": {"Mg–Sc": 3.91}, "lowest_mixture_of_other_formulas": [{"formula": "ScBr3", "space_group": "R-3", "share_of_atoms": 0.444, "formation_energy_eV_per_atom": -1.954, "structure_is_by_analogy": true}, {"formula": "MgBr2", "space_group": "P-3m1", "share_of_atoms": 0.333, "formation_energy_eV_per_atom": -1.71, "structure_is_from": "the Materials Project"}, {"formula": "NaBr", "space_group": "Fm-3m", "share_of_atoms": 0.222, "formation_energy_eV_per_atom": -1.8, "structure_is_from": "the Materials Project"}], "energy_above_that_mixture_meV_per_atom": 9}, "structure": {"cell": {"a": 6.765, "c": 12.804}, "sites": [["Na", "2b", 0, 0, 0], ["Mg", "2c", "1/3", "2/3", 0.25], ["Sc", "2d", "2/3", "1/3", 0.25], ["Br", "12i", 0.0016, 0.3578, 0.6315]], "relaxed_in": "r²SCAN+rVV10", "before_relaxation": {"source": "a calculated one from the Alexandria database", "space_group": "P-31c", "cell": {"a": 6.886, "c": 13.276}, "sites": [["Na", "2b", 0, 0, 0], ["Mg", "2c", "1/3", "2/3", 0.25], ["Sc", "2d", "2/3", "1/3", 0.25], ["Br", "12i", 0.0026, 0.3627, 0.6349]]}}, "notes_on_the_results": {"notes": ["Through its 6 Br, Na shares corners with 6 Mg and 6 Sc. Through its 6 Br, Mg shares edges with 3 Sc, and corners with 6 Na. Through its 6 Br, Sc shares edges with 3 Mg, and corners with 6 Na.", "No moments survive from a start with parallel spins.", "The band gap is indirect, from a point near k = (0.11, 0.06, 0) to M. The least direct gap lies at M. Here k is in the reciprocal axes of the conventional cell."], "on_the_method": {"known_error": "On compounds with a large volume per atom in our tests, it missed measured formation enthalpies by 0.06 eV per atom and volumes by 1.7% on average. Its competing phases and elements may have used any of our builds. Put on one zero, their energies agreed within 0.13 meV per atom in nine of ten, but about one magnetic run in fifty ended in another state."}}, "run_times": {"relaxation_and_ground_state": ["The learned potential PET-MAD, first guess at the structure, which DFT may not use (18 atoms): 7 s on 4 vCPUs (AMD EPYC).", "r²SCAN+rVV10 single point, 2 runs (18 atoms): 19 s (75 k-points) and 21 s (32 k-points, spin-polarised) on 4 vCPUs (Intel Xeon).", "r²SCAN+rVV10 relaxation (18 atoms, 32 k-points, 5 steps): 8 s on 16 vCPUs (Intel Xeon).", "r²SCAN+rVV10 single point with band energies, 2 runs (18 atoms, 32 k-points): 5 s (bands at 26 k-points) and 6 s (bands at 22 k-points) on 16 vCPUs (Intel Xeon).", "Together these used 8.2 vCPU-minutes."]}}